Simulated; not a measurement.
{"formula": "KFe2I8", "space_group": "C2/m", "property": "relaxed structure and formation energy", "method": {"name": "r²SCAN+U+rVV10 (U = 2.5 eV on Fe)", "program": "dft", "known_error": "On oxides and halides with a U in our tests, it missed measured formation enthalpies by 0.03 eV per atom and volumes by 2% on average. Its competing phases and elements may have used any of our builds. Put on one zero, their energies agreed within 0.13 meV per atom in nine of ten, but about one magnetic run in fifty ended in another state."}, "notes": ["A learned potential took the relaxation's first steps, and DFT finished it. No distortion of lower symmetry was looked for, except any that an order of spins or orbitals brings, so the crystal may be unstable against one.", "The values with spin–orbit coupling rest on a further run, with no atom moved and the spins started along c. All the others leave it out.", "The hull is built from a list of measured and predicted phases of these elements, in the same method. Most of those were relaxed by a learned potential and then loosely by DFT, which in a few left the potential's cell as it was.", "The energies of the metals with a U, and of O₂, F₂ and Cl₂, each have a shift that is fitted to measured formation enthalpies.", "A label such as I1 counts that element's sites, in the structure's order.", "The formation energy is relative to bcc K, Fe's fitted energy and solid I₂.", "Our list of phases has no other structure of this formula, so none was compared.", "Its gap is called direct or indirect in the zone of the magnetic cell, which is twice as large as the crystal's primitive cell and folds its bands.", "In our tests on five chlorides and bromides, the gap in r²SCAN with a U was up to 1.5 eV too narrow.", "With spin–orbit coupling a gap in r²SCAN+U+rVV10 is usually too narrow, so it needn't be nearer the real one than the gap without.", "r²SCAN+U+rVV10 can choose the wrong magnetic order, or give one to a crystal that really has none."], "caution": "Some of these results are doubtful; see the notes after them.", "structure": {"cell": {"a": 12.85, "b": 11.852, "c": 6.71, "beta": 100.15}, "sites": [["K", "2a", 0, 0, 0], ["Fe", "4i", 0.2312, 0, 0.6409], ["I", "4i", 0.2562, 0, 0.2742], ["I", "4i", 0.4342, 0, 0.7793], ["I", "8j", 0.1409, 0.179, 0.7291]], "relaxed_in": "r²SCAN+U+rVV10 (U = 2.5 eV on Fe)", "before_relaxation": {"source": "a calculated one from the Alexandria database", "space_group": "C2/m", "cell": {"a": 13.191, "b": 12.623, "c": 7.303, "beta": 101.18}, "sites": [["K", "2a", 0, 0, 0], ["Fe", "4i", 0.2316, 0, 0.6569], ["I", "4i", 0.2503, 0, 0.3197], ["I", "4i", 0.425, 0, 0.8027], ["I", "8j", 0.1448, 0.166, 0.7465]]}}, "values": {"formation_energy_eV_per_atom": -0.408, "energy_above_hull_meV_per_atom": 142, "band_gap_eV": 0.78, "gap_is_direct": false, "least_direct_gap_eV": 0.8, "density_g_per_cm3": 3.85, "volume_Å3_per_atom": 45.73, "magnetic_order": "antiferromagnetic", "kind_of_order_is_decided_in_this_method": true, "net_moment_μB_per_formula_unit": 0.0, "formation_energy_with_spin_orbit_eV_per_atom": -0.402, "band_gap_with_spin_orbit_eV": 0.62, "dimensions_of_bonding": 2, "is_polar": false, "nearest_neighbours_Å": {"Fe–I": 2.54, "K–I": 3.48}, "neighbours": {"K": "6 I (2 at 3.48 and 4 at 3.50 Å)", "Fe": "4 I (3 at 2.54 and 1 at 2.61 Å) [FeI₄ tetrahedron, angles 93 to 113°]", "I1": "1 Fe at 2.54 Å and 1 K at 3.48 Å", "I2": "1 Fe at 2.61 Å and 1 I at 3.14 Å (Fe–I–I 132°)", "I3": "1 Fe at 2.54 Å and 1 K at 3.50 Å"}, "lowest_mixture_of_other_formulas": [{"formula": "FeI2", "space_group": "C2/m", "share_of_atoms": 0.545, "formation_energy_eV_per_atom": -0.431, "structure_is_from": "the Materials Project"}, {"formula": "KI3", "space_group": "Pnma", "share_of_atoms": 0.364, "formation_energy_eV_per_atom": -0.867, "structure_is_by_analogy": true}, {"formula": "I2", "share_of_atoms": 0.091}], "energy_above_that_mixture_meV_per_atom": 142}, "notes_on_the_results": {"notes": ["The strongest bonds, judged by their lengths, form layers, and the shortest contact between those is I–I at 4.03 Å.", "Occupations of the d shells' natural orbitals, out of 1 for each spin, with U = 2.5 eV on Fe: Fe, majority 1.00 × 4, 0.99 and minority 0.41, 0.32, 0.25, 0.13, 0.09.", "Its band edges weren't searched for again with spin–orbit coupling, so its gap with that may be too wide."]}, "run_times": {"relaxation_and_ground_state": ["The learned potential PET-OMat, first guess at the structure, which DFT may not use (11 atoms): 9 s on 4 vCPUs (AMD EPYC).", "r²SCAN+U+rVV10 single point, 5 runs (11 atoms): from 30 s (30 k-points, light settings) to 66 s (24 k-points, spin-polarised) on 4 vCPUs (Intel Xeon), summing to 3.5 min.", "r²SCAN+U+rVV10 single point, 21 runs (spin-polarised): from 5 s (11 atoms, 32 k-points, light settings) to 23 s (22 atoms, 16 k-points, light settings) on 16 vCPUs, summing to 4.5 min.", "r²SCAN+U+rVV10 relaxation, 5 runs (spin-polarised): from 15 s (11 atoms, 90 k-points, 2 steps) to 69 s (22 atoms, 48 k-points, 7 steps) on 16 vCPUs (AMD EPYC), summing to 2.6 min.", "r²SCAN+U+rVV10 single point with band energies, 3 runs (22 atoms, spin-polarised): from 34 s (16 k-points, bands at 10 k-points) to 1.8 min (48 k-points, bands at 51 k-points) on 16 vCPUs (AMD EPYC), summing to 3.1 min.", "r²SCAN+U+rVV10+SOC single point with band energies (22 atoms, 16 k-points, bands at 10 k-points): 50 s on 16 vCPUs (AMD EPYC).", "Together these used 3.2 vCPU-hours."]}}